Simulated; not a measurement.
{"formula": "BaPd2F8", "space_group": "C2/m", "property": "effective masses", "method": {"name": "r²SCAN without spin–orbit coupling or phonons, as the bare bands' conductivity masses, averaged over each edge's carriers at 300 K", "program": "The DFT code and BoltzTraP2 26.3.1", "known_error": "We have no test on magnets or on bands as narrow as its holes', whose masses depend strongly on the functional, and whose real carriers often hop as small polarons."}, "notes": ["A carrier's mass is the harmonic mean over directions.", "The distance to the next band is the least at one k-point, among the states within 0.1 eV of the edge.", "The masses are averaged over magnetic domains.", "The moments are held in their order, which a real crystal may have lost at 300 K. Another order, even of nearly the same energy, can halve or double a heavy mass.", "Values are capped at 50 mₑ. A heavier mass is only rough, and the interpolation's noise can make it far too light.", "The remaining notes are on the crystal's structure and ground state.", "r²SCAN can choose the wrong magnetic order, or give one to a crystal that really has none."], "caution": "Some of these results are doubtful; see the notes after them.", "structure": {"cell": {"a": 9.693, "b": 8.212, "c": 4.459, "beta": 102.21}, "sites": [["Ba", "2a", 0, 0, 0], ["Pd", "4i", 0.381, 0, 0.7084], ["F", "4i", 0.1762, 0, 0.6324], ["F", "4i", 0.4045, 0, 0.2179], ["F", "8j", 0.1159, 0.2664, 0.2796]], "relaxed_in": "r²SCAN", "starting_structure": "a calculated one from the Alexandria database"}, "values": {"electron_mass_mₑ": 3.0, "electron_masses_by_direction_mₑ": {"at 2° from c": 1.0, "at 2° from the normal to the bc plane": 28, "along b": "over 50"}, "electron_density_of_states_mass_mₑ": 12, "effective_density_of_conduction_states_at_300_K_per_cm3": 1.1e+21, "distance_to_the_next_conduction_band_of_its_spin_eV": 0.0, "hole_mass_mₑ": 11, "hole_masses_by_direction_mₑ": {"at 21° from [101]": 6.9, "along b": 8.8, "at 21° from [10−1]": "over 50"}, "hole_density_of_states_mass_mₑ": 10, "effective_density_of_valence_states_at_300_K_per_cm3": 8.3e+20, "distance_to_the_next_valence_band_of_its_spin_eV": 0.03}, "ground_state": {"method": "r²SCAN", "program": "dft", "energy_above_hull_meV_per_atom": 106, "magnetic_order": "antiferromagnetic"}, "notes_on_the_results": {"notes": ["Electrons: 1.03 mₑ at 2° from c, 28.0 at 2° from the normal to the bc plane and over 78 along b, with a harmonic mean of 2.95. Their density-of-states mass, with all bands and valleys, is 12.1 mₑ. At the edge's own wavevector, the next band of its spin lies 0.13 eV higher. Among the states within 0.1 eV of the edge, that vertical distance falls to zero.", "Holes: 6.93 mₑ at 21° from [101], 8.82 along b and 61 at 21° from [10−1], with a harmonic mean of 10.9. Their density-of-states mass, with all bands and valleys, is 10.3 mₑ. At the edge's own wavevector, the next band of its spin lies 0.22 eV lower. Among the states within 0.1 eV of the edge, that vertical distance falls to about 0.03 eV.", "The gap of these bands, 1.36 eV, is well under HSE06's, 3.22, so their edges may be other states than the real ones, or have other shapes.", "The magnetic cell is twice as large as the crystal's primitive cell. That folds the bands, so the next band can be the same one, brought from another wavevector.", "A check of the slopes at some points suggests that the interpolation makes the electrons about 10% too heavy.", "The remaining notes are on the crystal's structure and ground state.", "Without a U, the gap in r²SCAN of a compound with moments on an open d shell can be several times too narrow."]}, "run_times": {"this_property": ["r²SCAN single point with band energies, 6 runs (22 atoms, 120 k-points, spin-polarised): from 27 s (bands at 1 k-point) to 66 s (bands at 320 k-points) on 16 vCPUs (AMD EPYC), summing to 4.8 min.", "BoltzTraP2, band interpolation and Boltzmann transport (22 atoms, 22 bands, 619 irreducible k-points): 19 s on 4 vCPUs (Intel Xeon).", "Together these used 78 vCPU-minutes."]}}